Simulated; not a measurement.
{"formula": "BiCu7O12", "space_group": "Im-3", "property": "effective masses", "method": {"name": "r²SCAN without spin–orbit coupling or phonons, as the bare bands' conductivity masses, averaged over each edge's carriers at 300 K", "program": "The DFT code and BoltzTraP2 26.3.1", "known_error": "We have no test on magnets, whose masses depend strongly on the functional."}, "notes": ["The distance to the next band is the least at one k-point, among the states within 0.1 eV of the edge.", "The moments are held in their order, which a real crystal may have lost at 300 K. Another order, even of nearly the same energy, can halve or double a heavy mass.", "The remaining notes are on the crystal's structure and ground state.", "r²SCAN binds monovalent Cu in oxides too weakly against divalent Cu and the metal, by about 0.1 eV for each Cu atom in our test against measurement. So it makes Cu₂O unstable against CuO and Cu, though the real one is stable.", "r²SCAN can choose the wrong magnetic order, or give one to a crystal that really has none."], "caution": "Some of these results are doubtful; see the notes after them.", "values": {"electron_mass_mₑ": 1.7, "electron_density_of_states_mass_mₑ": 8.9, "effective_density_of_conduction_states_at_300_K_per_cm3": 6.6e+20, "distance_to_the_next_conduction_band_of_its_spin_eV": 0.0, "hole_mass_mₑ": 1.2, "hole_density_of_states_mass_mₑ": 2.9, "effective_density_of_valence_states_at_300_K_per_cm3": 1.2e+20, "distance_to_the_next_valence_band_of_its_spin_eV": 0.0}, "structure": {"cell": {"a": 7.272}, "sites": [["Bi", "2a", 0, 0, 0], ["Cu", "6b", 0, 0.5, 0.5], ["Cu", "8c", 0.25, 0.25, 0.25], ["O", "24g", 0, 0.1716, 0.3122]], "relaxed_in": "r²SCAN", "starting_structure": "a calculated one from the Alexandria database"}, "ground_state": {"method": "r²SCAN", "program": "dft", "energy_above_hull_meV_per_atom": 29, "magnetic_order": "antiferromagnetic"}, "notes_on_the_results": {"notes": ["Three bands of one spin meet at the valence top.", "The gap of these bands, 0.43 eV, is well under HSE06's, 1.80, but HSE06 can overstate the gaps of such compounds, so either may be the nearer.", "The real crystal may be a metal, without these band edges.", "The magnetic cell is twice as large as the crystal's primitive cell. That folds the bands, so the next band can be the same one, brought from another wavevector.", "The remaining notes are on the crystal's structure and ground state.", "The ground state's band edges weren't searched for again with spin–orbit coupling, so its gap with that may be too wide.", "Without a U, the gap in r²SCAN of a compound with moments on an open d shell can be several times too narrow."]}, "run_times": {"this_property": ["r²SCAN single point with band energies, 10 runs (40 atoms, 5×5×5 k-mesh, spin-polarised): from 18 s (bands at 1 k-point) to 1.9 min (bands at 160 k-points) on 16 vCPUs (AMD EPYC), summing to 12 min.", "BoltzTraP2, band interpolation and Boltzmann transport (40 atoms, 28 bands, 441 irreducible k-points): 16 s on 4 vCPUs (AMD EPYC).", "Together these used 3.2 vCPU-hours."]}}